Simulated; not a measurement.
{"formula": "CrAs2F", "space_group": "P-1", "property": "electric field gradients and quadrupole couplings", "method": {"name": "r²SCAN", "program": "dft", "known_error": "In our tests on 74 crystals, none a known magnet or with a U, 83 quadrupole couplings lay typically 10% from the measured ones, but small ones can be far off, and in four salts with nearly degenerate d orbitals Fe's Mössbauer splittings were mostly 1.6 to 3 times too large."}, "notes": ["The gradients are for atoms at rest. Vzz is the tensor's principal value of largest size. A coupling is the size of eQVzz/h, for the isotope's tabulated quadrupole moment Q (Stone, IAEA, INDC(NDS)-0833, 2021). A site's number counts its element's sites in the structure's order.", "The gradients are those of the magnetic state, whose order, uneven filling of the orbitals or slight distortion can give a site a gradient or an asymmetry that the structure's symmetry forbids. Where it makes a site's atoms differ, the largest is given. An NQR line leaves out the hyperfine field of that order, which would split it.", "The remaining notes are on the crystal's structure and ground state.", "The crystal's structure is within 0.1 Å of space group C2/m.", "r²SCAN can give a metal moments that are too large, or that the real one lacks, and can choose the wrong order."], "caution": "Some of these results are doubtful; see the notes after them.", "structure": {"cell": {"a": 3.802, "b": 4.34, "c": 9.171, "alpha": 88.56, "beta": 78.1, "gamma": 82.51}, "sites": [["Cr", "2i", 0.1264, 0.4984, 0.2493], ["As", "2i", 0.2037, 0.1872, 0.4998], ["As", "2i", 0.2068, 0.9979, 0.086], ["F", "2i", 0.3658, 0.5015, 0.7666]], "relaxed_in": "r²SCAN", "starting_structure": "a calculated one from the Alexandria database"}, "values": {"sites": {"Cr": {"Vzz_1e21_V_per_m2": 0.87, "asymmetry": 0.51, "isotope": "53Cr", "quadrupole_coupling_size_MHz": 3.16, "highest_NQR_line_MHz": 1.64}, "As1": {"Vzz_1e21_V_per_m2": -21.8, "asymmetry": 0.53, "Vzz_axis": "at 90° to its shortest bond (to As)", "isotope": "75As", "quadrupole_coupling_size_MHz": 164, "highest_NQR_line_MHz": 85.7}, "As2": {"Vzz_1e21_V_per_m2": -20.7, "asymmetry": 0.66, "Vzz_axis": "at 89° to its shortest bond (to As)", "isotope": "75As", "quadrupole_coupling_size_MHz": 156, "highest_NQR_line_MHz": 83.4}, "F": {"Vzz_1e21_V_per_m2": 12.0, "asymmetry": 0.04}}}, "ground_state": {"method": "r²SCAN", "program": "dft", "energy_above_hull_meV_per_atom": 185, "magnetic_order": "antiferromagnetic"}, "notes_on_the_results": {"notes": ["By Löwdin's projections, As1's p orbital along the axis of Vzz holds 1.40 electrons, and the two across it 1.01 each on average; As2's p orbital along the axis of Vzz holds 1.39 electrons, and the two across it 1.03 each on average. These counts move charge from anions to cations, so they compare only between sites with like neighbours, and to about 0.03 electron. In our tests such counts followed large changes of a gradient, but not always those of about 10%.", "At Cr and F, a coarser mesh of k-points may change the gradient by up to a quarter, or by 0.04 × 10²¹ V/m² where it is small.", "The remaining notes are on the crystal's structure and ground state.", "The crystal's relaxation began in space group I-42d with 8 atoms in the primitive cell, and didn't keep that symmetry."]}, "run_times": {"this_property": ["r²SCAN single point with electric field gradients, 2 runs (16 atoms, spin-polarised): 98 s (336 k-points) and 7.0 min (700 k-points) on 16 vCPUs (Intel Xeon).", "r²SCAN single point (16 atoms, 360 k-points, spin-polarised): 3.6 min on 16 vCPUs (Intel Xeon).", "Together these used 3.3 vCPU-hours."]}}